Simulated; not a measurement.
{"formula": "NaAlGe2O6", "space_group": "C2/c", "property": "electric field gradients and quadrupole couplings", "method": {"name": "r²SCAN", "program": "dft", "known_error": "In our tests on 74 crystals, 83 quadrupole couplings of various elements lay typically 10% from the measured ones, and within 25% four times in five, though small ones can be far off."}, "notes": ["The gradients are for atoms at rest. Vzz is the tensor's principal value of largest size. A coupling is the size of eQVzz/h, for the isotope's tabulated quadrupole moment Q (Stone, IAEA, INDC(NDS)-0833, 2021). A site's number counts its element's sites in the structure's order.", "The remaining notes are on the crystal's structure and ground state.", "The gap in r²SCAN is typically 20 to 30% too narrow, by our tests."], "caution": "Some of these results are doubtful; see the notes after them.", "structure": {"cell": {"a": 9.905, "b": 10.255, "c": 5.511, "beta": 111.97}, "sites": [["Na", "4e", 0, 0.107, 0.25], ["Al", "4e", 0, 0.7963, 0.25], ["Ge", "8f", 0.1879, 0.417, 0.1885], ["O", "8f", 0.0977, 0.2756, 0.0505], ["O", "8f", 0.1228, 0.0968, 0.6877], ["O", "8f", 0.142, 0.4542, 0.4606]], "relaxed_in": "r²SCAN", "starting_structure": "a calculated one from the Alexandria database"}, "values": {"sites": {"Na": {"Vzz_1e21_V_per_m2": -1.46, "asymmetry": 0.9, "isotope": "23Na", "quadrupole_coupling_size_MHz": 3.67, "highest_NQR_line_MHz": 2.07}, "Al": {"Vzz_1e21_V_per_m2": -1.6, "asymmetry": 0.39, "Vzz_axis": "at 28° to its shortest bond (to O)", "isotope": "27Al", "quadrupole_coupling_size_MHz": 5.68, "highest_NQR_line_MHz": 1.66}, "Ge": {"Vzz_1e21_V_per_m2": -4.47, "asymmetry": 0.13, "isotope": "73Ge", "quadrupole_coupling_size_MHz": 21.2, "highest_NQR_line_MHz": 3.53}, "O1": {"Vzz_1e21_V_per_m2": 10.3, "asymmetry": 0.42, "isotope": "17O", "quadrupole_coupling_size_MHz": 6.35, "highest_NQR_line_MHz": 1.84}, "O2": {"Vzz_1e21_V_per_m2": 9.48, "asymmetry": 0.23, "isotope": "17O", "quadrupole_coupling_size_MHz": 5.87, "highest_NQR_line_MHz": 1.74}, "O3": {"Vzz_1e21_V_per_m2": 12.7, "asymmetry": 0.49, "isotope": "17O", "quadrupole_coupling_size_MHz": 7.88, "highest_NQR_line_MHz": 2.27}}}, "ground_state": {"method": "r²SCAN", "program": "dft", "energy_above_hull_meV_per_atom": 27, "magnetic_order": "none"}, "notes_on_the_results": {"notes": ["By Löwdin's projections, Al's p orbital along the axis of Vzz holds 0.42 electrons, and the two across it 0.39 each on average. These counts move charge from anions to cations, so they compare only between sites with like neighbours, and to about 0.03 electron. In our tests an imbalance of under 0.2 electron followed the gradient poorly.", "Where the asymmetry is near 1, Vzz's sign and axis say little.", "The remaining notes are on the crystal's structure and ground state.", "Another structure of this formula, one from our own calculations in space group C2/c too but with its atoms arranged differently, lies 27 meV per atom below the crystal."]}, "run_times": {"this_property": ["r²SCAN single point with electric field gradients (20 atoms, 168 k-points): 6 s on 16 vCPUs (AMD EPYC).", "r²SCAN single point (20 atoms, 168 k-points): 15 s on 16 vCPUs (Intel Xeon).", "Together these used 5.6 vCPU-minutes."]}}